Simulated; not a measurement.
{"series": "Ions by the loss of iPr from MH3(iPr), in the gas", "what_changes": "the central atom, M", "about": "These values are gathered from the members' own records, and the series may have further members that aren't given here. A pair of members is compared in the methods that have both. The methods disagree on it if two put it in opposite orders, each by more than any stated margin, and it's otherwise too close to tell if one is within that margin. Signs are counted likewise. A percentage is null where the mean size is within the margin. Agreement between methods doesn't show that they're right.", "quantities": [{"quantity": "the threshold at 0 K of dissociative attachment, with the electron on what is lost, in eV", "methods_and_checks": ["A threshold is the least energy that an electron has to bring for the parts at rest, with no barrier or resonance calculated, and a negative one means that the step gives out energy. Single points in PySCF, in a triple-zeta basis with diffuse functions (quadruple zeta for CCSD(T)), on ωB97X-D3(BJ) structures, with a shared spin–orbit shift and, unless the value is vertical, zero-point energy. A member may never have been made. Each ion has the lowest form that any start reached. Other isomers weren't searched for, and may lie lower. Thresholds of attachment aren't checked against measurements."], "members": [{"member": "e⁻ + SiH3(iPr) → SiH3 + iPr⁻", "ωB97M-V": 3.75, "PBE0-D3(BJ)": 3.64, "r²SCAN-D4": 3.47, "B2GP-PLYP-D3(BJ)": 3.7, "CCSD(T)": 3.66}, {"member": "e⁻ + GeH3(iPr) → GeH3 + iPr⁻", "ωB97M-V": 3.29, "PBE0-D3(BJ)": 3.3, "r²SCAN-D4": 3.14, "B2GP-PLYP-D3(BJ)": 3.37, "CCSD(T)": 3.31}, {"member": "e⁻ + SnH3(iPr) → SnH3 + iPr⁻", "ωB97M-V": 2.85, "PBE0-D3(BJ)": 2.85, "r²SCAN-D4": 2.69, "B2GP-PLYP-D3(BJ)": 2.93, "CCSD(T)": 2.87}], "agreement": {"margin": 0.05, "all methods": {"on_each_member's_sign": {"agree": 3, "disagree": 0}, "on_each_pair's_order": {"agree": 3, "disagree": 0}}, "PBE0-D3(BJ) against ωB97M-V": {"on_each_member's_sign": {"agree": 3, "disagree": 0}, "on_each_pair's_order": {"agree": 3, "disagree": 0}, "mean_difference": -0.0333, "mean_absolute_difference_as_percent_of_the_mean_size": 1.2, "mean_absolute_difference_in_changes_between_members_as_percent_of_their_mean_size": 13.3}, "r²SCAN-D4 against ωB97M-V": {"on_each_member's_sign": {"agree": 3, "disagree": 0}, "on_each_pair's_order": {"agree": 3, "disagree": 0}, "mean_difference": -0.197, "mean_absolute_difference_as_percent_of_the_mean_size": 6.0, "mean_absolute_difference_in_changes_between_members_as_percent_of_their_mean_size": 14.4}, "B2GP-PLYP-D3(BJ) against ωB97M-V": {"on_each_member's_sign": {"agree": 3, "disagree": 0}, "on_each_pair's_order": {"agree": 3, "disagree": 0}, "mean_difference": 0.0367, "mean_absolute_difference_as_percent_of_the_mean_size": 2.1, "mean_absolute_difference_in_changes_between_members_as_percent_of_their_mean_size": 14.4}, "CCSD(T) against ωB97M-V": {"on_each_member's_sign": {"agree": 3, "disagree": 0}, "on_each_pair's_order": {"agree": 3, "disagree": 0}, "mean_difference": -0.0167, "mean_absolute_difference_as_percent_of_the_mean_size": 1.3, "mean_absolute_difference_in_changes_between_members_as_percent_of_their_mean_size": 12.2}}}, {"quantity": "the threshold at 0 K of dissociative ionisation, in eV", "methods_and_checks": ["A threshold is the least energy that an electron has to bring for the parts at rest, with no barrier or resonance calculated, and a negative one means that the step gives out energy. Single points in PySCF, in a triple-zeta basis with diffuse functions (quadruple zeta for CCSD(T)), on ωB97X-D3(BJ) structures, with a shared spin–orbit shift and, unless the value is vertical, zero-point energy. A member may never have been made. Each ion has the lowest form that any start reached. Other isomers weren't searched for, and may lie lower. The check that follows covers only the members that are marked as within it. On 16 measured thresholds of dissociative ionisation (of halomethanes, three hydrides and three carbonyls), ωB97M-V is off by a mean of 0.25 eV (2.1%), which passes the limit of 3% that was set beforehand, as do its trends."], "members": [{"member": "e⁻ + SiH3(iPr) → SiH3⁺ + iPr + 2 e⁻", "ωB97M-V": 11.43, "PBE0-D3(BJ)": 11.46, "r²SCAN-D4": 11.39, "B2GP-PLYP-D3(BJ)": 11.37, "CCSD(T)": 11.53}, {"member": "e⁻ + GeH3(iPr) → GeH3⁺ + iPr + 2 e⁻", "ωB97M-V": 10.89, "PBE0-D3(BJ)": 10.9, "r²SCAN-D4": 10.88, "B2GP-PLYP-D3(BJ)": 10.92, "CCSD(T)": 11.05}, {"member": "e⁻ + SnH3(iPr) → SnH3⁺ + iPr + 2 e⁻", "ωB97M-V": 10.12, "PBE0-D3(BJ)": 10.07, "r²SCAN-D4": 10.01, "B2GP-PLYP-D3(BJ)": 10.14, "CCSD(T)": 10.26}], "agreement": {"margin": 0.05, "all methods": {"on_each_member's_sign": {"agree": 3, "disagree": 0}, "on_each_pair's_order": {"agree": 3, "disagree": 0}}, "PBE0-D3(BJ) against ωB97M-V": {"on_each_member's_sign": {"agree": 3, "disagree": 0}, "on_each_pair's_order": {"agree": 3, "disagree": 0}, "mean_difference": -0.00333, "mean_absolute_difference_as_percent_of_the_mean_size": 0.3, "mean_absolute_difference_in_changes_between_members_as_percent_of_their_mean_size": 6.1}, "r²SCAN-D4 against ωB97M-V": {"on_each_member's_sign": {"agree": 3, "disagree": 0}, "on_each_pair's_order": {"agree": 3, "disagree": 0}, "mean_difference": -0.0533, "mean_absolute_difference_as_percent_of_the_mean_size": 0.5, "mean_absolute_difference_in_changes_between_members_as_percent_of_their_mean_size": 7.6}, "B2GP-PLYP-D3(BJ) against ωB97M-V": {"on_each_member's_sign": {"agree": 3, "disagree": 0}, "on_each_pair's_order": {"agree": 3, "disagree": 0}, "mean_difference": -0.00333, "mean_absolute_difference_as_percent_of_the_mean_size": 0.3, "mean_absolute_difference_in_changes_between_members_as_percent_of_their_mean_size": 6.9}, "CCSD(T) against ωB97M-V": {"on_each_member's_sign": {"agree": 3, "disagree": 0}, "on_each_pair's_order": {"agree": 3, "disagree": 0}, "mean_difference": 0.133, "mean_absolute_difference_as_percent_of_the_mean_size": 1.2, "mean_absolute_difference_in_changes_between_members_as_percent_of_their_mean_size": 4.6}}}, {"quantity": "the threshold at 0 K of dissociative attachment, with the electron on what remains, in eV", "methods_and_checks": ["A threshold is the least energy that an electron has to bring for the parts at rest, with no barrier or resonance calculated, and a negative one means that the step gives out energy. Single points in PySCF, in a triple-zeta basis with diffuse functions (quadruple zeta for CCSD(T)), on ωB97X-D3(BJ) structures, with a shared spin–orbit shift and, unless the value is vertical, zero-point energy. A member may never have been made. Each ion has the lowest form that any start reached. Other isomers weren't searched for, and may lie lower. Thresholds of attachment aren't checked against measurements."], "members": [{"member": "e⁻ + SiH3(iPr) → SiH3⁻ + iPr", "ωB97M-V": 2.01, "PBE0-D3(BJ)": 1.92, "r²SCAN-D4": 1.78, "B2GP-PLYP-D3(BJ)": 2.11, "CCSD(T)": 2.06}, {"member": "e⁻ + GeH3(iPr) → GeH3⁻ + iPr", "ωB97M-V": 1.36, "PBE0-D3(BJ)": 1.32, "r²SCAN-D4": 1.14, "B2GP-PLYP-D3(BJ)": 1.5, "CCSD(T)": 1.47}, {"member": "e⁻ + SnH3(iPr) → SnH3⁻ + iPr", "ωB97M-V": 0.7, "PBE0-D3(BJ)": 0.61, "r²SCAN-D4": 0.42, "B2GP-PLYP-D3(BJ)": 0.76, "CCSD(T)": 0.75}], "agreement": {"margin": 0.05, "all methods": {"on_each_member's_sign": {"agree": 3, "disagree": 0}, "on_each_pair's_order": {"agree": 3, "disagree": 0}}, "PBE0-D3(BJ) against ωB97M-V": {"on_each_member's_sign": {"agree": 3, "disagree": 0}, "on_each_pair's_order": {"agree": 3, "disagree": 0}, "mean_difference": -0.0733, "mean_absolute_difference_as_percent_of_the_mean_size": 5.4, "mean_absolute_difference_in_changes_between_members_as_percent_of_their_mean_size": 3.8}, "r²SCAN-D4 against ωB97M-V": {"on_each_member's_sign": {"agree": 3, "disagree": 0}, "on_each_pair's_order": {"agree": 3, "disagree": 0}, "mean_difference": -0.243, "mean_absolute_difference_as_percent_of_the_mean_size": 17.9, "mean_absolute_difference_in_changes_between_members_as_percent_of_their_mean_size": 4.6}, "B2GP-PLYP-D3(BJ) against ωB97M-V": {"on_each_member's_sign": {"agree": 3, "disagree": 0}, "on_each_pair's_order": {"agree": 3, "disagree": 0}, "mean_difference": 0.1, "mean_absolute_difference_as_percent_of_the_mean_size": 7.4, "mean_absolute_difference_in_changes_between_members_as_percent_of_their_mean_size": 6.1}, "CCSD(T) against ωB97M-V": {"on_each_member's_sign": {"agree": 3, "disagree": 0}, "on_each_pair's_order": {"agree": 3, "disagree": 0}, "mean_difference": 0.07, "mean_absolute_difference_as_percent_of_the_mean_size": 5.2, "mean_absolute_difference_in_changes_between_members_as_percent_of_their_mean_size": 4.6}}}]}